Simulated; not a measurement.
{"formula": "Cu2GeS3", "space_group": "Cc", "property": "core-level shift in X-ray photoemission", "of": {"line": "Ge 3d", "reference": "germanium, in space group 227"}, "method": {"name": "r²SCAN without spin–orbit coupling, with a core electron taken out of one atom in a supercell of 36 atoms, and the valence electrons relaxed (ΔSCF). Our own script subtracts the reference crystal's result", "program": "VASP 6.6.1, with our DFT code and pydefect 0.10.1 for a charged supercell's images", "known_error": "In our tests on 31 lines of mostly covalent crystals with a gap and no oxygen or halogen, it missed the measured shifts by 0.3 eV on average, usually too high, and by about 0.9 in diamond, AlN and ZnS, while in ionic oxides most shifts were about 1 eV too high."}, "notes": ["The hole leaves the supercell charged. The screening part includes a correction of +0.20 eV for its periodic images, with the electrons' permittivity of 10.7 to 12.4 that our DFT code gives in r²SCAN.", "Counted from the valence band's top, as the known error's measurements of such crystals are too, a shift tells as much of that top as of the atom's charge. Counted from the Fermi level, as most spectra are, the line would lie higher by up to that top's real distance from the conduction band. The top is r²SCAN's, whose error differs between kinds of state, so a small shift between two crystals with unlike tops may be the functional's.", "The reference is counted from its valence band's top, so the shift is higher than it would be from its Fermi level, by up to its gap. The reference's hole is corrected for its periodic images, and that is subtracted with it.", "A positive shift is a higher binding energy than the reference's. The initial-state part is from the level's depth in the ground state, and the screening part is positive where the hole is screened less well than in the reference. Satellites, vibrations and surfaces are left out.", "The level's depth is from the crystal's own cell, and the screening part from two runs of the supercell with the same settings, with the hole and without. There the hole's atom is a species of its own, and the others may have softer PAW files.", "The reference was calculated at its measured structure.", "The remaining notes are on the crystal's structure and ground state.", "r²SCAN puts Cu's and Ag's filled d levels too high, so such a compound's gap is typically 0.6 to 1.1 eV too narrow, and can close."], "structure": {"cell": {"a": 6.423, "b": 11.211, "c": 6.443, "beta": 109.05}, "sites": [["Cu", "4a", 0, 0.0848, 0], ["Cu", "4a", 0.0043, 0.2521, 0.4993], ["Ge", "4a", 0.02, 0.4126, 0.0186], ["S", "4a", 0.3796, 0.0824, 0.1328], ["S", "4a", 0.3807, 0.2471, 0.6259], ["S", "4a", 0.384, 0.4155, 0.1243]], "relaxed_in": "r²SCAN", "starting_structure": "a calculated one from the Materials Project"}, "values": {"binding_energy_from_the_valence_band_top_eV": 30.68, "binding_energy_shift_eV": 1.32, "initial_state_part_eV": 1.35, "screening_part_eV": -0.03, "counted_from": "the valence band's top", "reference_counted_from": "the valence band's top"}, "ground_state": {"method": "r²SCAN", "program": "our DFT code", "energy_above_hull_meV_per_atom": 9, "magnetic_order": "none"}, "run_times": {"this_property": ["Our DFT code, r²SCAN DFPT permittivity and Born charges with their ground state (12 atoms, 180 k-points, 180-point k-mesh for the density and further k-points of its own for the field's response): 88 s on 16 vCPUs (AMD EPYC).", "Our DFT code, r²SCAN DFPT permittivity and Born charges with their ground state (2 atoms, 9×9×9 k-mesh, 9×9×9 k-mesh for the density and further k-points of its own for the field's response): 6 s on 4 vCPUs (AMD EPYC).", "pydefect, image-charge correction, 2 runs: 1 to 3 s each on 4 vCPUs (AMD EPYC).", "Its runs, timed or not, include those on its reference."]}}